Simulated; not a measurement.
{"film": "amorphous ZrSiO₄", "guest": "Pd", "charge": "+1", "method": "Plane-wave PAW DFT in our DFT code, at Γ, in fixed periodic cells with one added atom of the guest. Many starts were proposed by a learned potential, and r²SCAN found every structure here, with a cutoff of 330 eV, coarse grids and a held total spin. Energies are single points at those structures, with a free spin and the program's search for lower electronic states, in r²SCAN, r²SCAN+rVV10 and PBEsol at 570 eV, and in HSE06 and DD-PBE0 at 510 eV. (The cutoffs are smooth, and the program's warnings quote their upper ends, 10% higher.) Another method may prefer another site, spin or path than r²SCAN's. DD-PBE0 is PBE0 with 1/ε∞ of exact exchange, here 0.3. A full shell with a wide gap was tested for a magnetic state only in r²SCAN. There is no spin–orbit coupling, and no thermal or zero-point term. A cell's highest filled and lowest empty Kohn–Sham levels are given where they lie at the guest, shifted for its images, which can put them outside the gap.", "cells": "The film is modelled by 6 periodic cells, with no surface, which were chosen from 8 for a low energy, a wide gap and few dangling bonds. First the learned potential PET-MAD-S 1.6 quenched them from the melt at a median rate of about 70 K/ps, with springs to keep hot anions from pairing. r²SCAN, in an earlier build of our DFT code, then aged each by keeping whichever of over 100 local disturbances lowered it, and r²SCAN+rVV10 relaxed it to zero stress. This record uses 2 of them.", "check_against_measurements": "This film and charge haven't been checked. In the method's main check, which it missed, singly charged ions' barriers in SiO₂ and As₂Se₃ were about a quarter too low. Six looser comparisons were from 56% too low to 31% too high, and four disputed or doubtful measurements were missed by factors of 2 to 9.", "known_errors": "Cells' barriers scatter by a median 21% of their mean. A missed chain leaves a barrier too high, and a missed site too low. Searched twice as hard from another seed, 11 barriers under 2.8 eV moved by a mean of 7% (37% at worst). Higher ones are usually too high: 11 moved by a mean of 12% (39% at worst), mostly downwards. The RPA, at r²SCAN's structures, differed from 113 full shells' barriers by a mean of 4%, and VASP's r²SCAN from 14 barriers by 1%. In cells four times as large, 9 barriers at charge +1 moved by a mean of 1.4%, and 3 other saddles weren't found again. Real films have rarer and deeper traps, and other defects, than a few small cells do.", "film_alone": {"atoms_in_a_cell": {"O": 72, "Si": 18, "Zr": 18}, "density_g_per_cm3": 3.84, "r²SCAN_permittivity_at_Γ_as_a_median_of_three_cells": {"static": 10.43, "optical": 3.29}, "gap_at_Γ_eV": {"r²SCAN": 4.34, "r²SCAN+rVV10": 4.32, "PBEsol": 3.81, "HSE06": 5.51, "DD-PBE0": 6.78}}, "definitions": "A cell's barrier is the highest top on the lowest chain of hops found that takes the guest from its lowest site to a site at least 10 Å away, and counts from the lowest site. The search, in r²SCAN, pulled the guest from the low sites in many directions, ran elastic bands between some of them, converged the saddles that mattered, and relaxed to both sides of each. The other methods were run only at the first site and r²SCAN's one or two highest tops, so they can miss their own highest. It's that atom's own barrier, with no field and no other defect. The charge is the whole cell's, and the barrier has no correction for its images. The film's strain energy is that of its atoms as they stand, with the guest taken away, over the untouched film. Its lasting change compares the last site with the first, each emptied and relaxed. Two of the film's atoms count as bonded up to 0.33 Å over their covalent radii's sum, unless both are Si, Ge, B or P and they share two or more N, O or C neighbours. A bond is listed as broken or made only if their distance also changes by over 0.5 Å, and a metal's contacts with metals, Si or Ge aren't listed.", "this_charge's_mean_energy_over_the_stablest_at_mid-gap_eV": {"r²SCAN": 0.0, "HSE06": 0.0}, "mean_barrier_eV": {"r²SCAN": 1.46, "r²SCAN+rVV10": 1.45, "PBEsol": 1.13, "HSE06": 1.51, "DD-PBE0": 1.55}, "methods_spread_percent_of_r²SCAN's": 29, "methods_agree_on_the_cells'_order": true, "rates": {"about": "log₁₀ of the rate a second of such a move, from each method's mean barrier, with an assumed prefactor of 10¹³ a second, no field, and the film and the charge unchanged. An error of 0.2 eV is 1.5 powers of ten at 400 °C.", "100 °C": {"r²SCAN": -6.7, "r²SCAN+rVV10": -6.6, "PBEsol": -2.3, "HSE06": -7.4, "DD-PBE0": -7.9, "r²SCAN's_slowest_and_fastest_cells": [-9.7, -3.8]}, "400 °C": {"r²SCAN": 2.1, "r²SCAN+rVV10": 2.1, "PBEsol": 4.5, "HSE06": 1.7, "DD-PBE0": 1.4, "r²SCAN's_slowest_and_fastest_cells": [0.4, 3.7]}}, "by_cell": {"cell 1": {"search": "232 pulls and 2 bands met 74 sites and 18 converged saddles, in 6,737 force calls, of which the last 4,173 gained little or nothing.", "barrier_eV": {"r²SCAN": 1.24, "r²SCAN+rVV10": 1.25, "PBEsol": 0.99, "HSE06": 1.28, "DD-PBE0": 1.31}, "r²SCAN": {"lowest_site": {"film's_bonds_changed": {"broken": {"Zr–O": 1}, "made": {"Zr–O": 2}}, "neighbours_Å": "O 2.14, O 2.22, O 2.32", "guest's_Bader_charge_e": 0.63, "cell's_moment_μB": 1.0, "guest's_Hirshfeld_moment_μB": 0.8, "highest_filled_level": {"over_the_film's_valence_edge_eV": 0.99, "share_on_the_guest": 0.85}, "lowest_empty_level": {"over_the_film's_valence_edge_eV": 2.81, "share_on_the_guest": 0.75}, "film's_strain_energy_eV": 0.45, "atoms_within_3.6_Å_of_the_guest_xyz": "O -1.70 0.56 1.17; O 0.77 -0.31 2.06; O 2.04 -0.19 -1.09; O -1.69 -2.17 -1.00; Si 1.93 0.75 2.28; O -1.71 1.06 -2.38; Si 1.61 -0.51 -2.69; O -1.27 -1.88 2.28; Zr -1.31 2.45 1.73; Si 3.15 0.81 -0.38; O 1.25 2.24 2.07; O 0.88 0.91 -3.05; O 0.55 -1.72 -2.78; O 3.10 0.55 1.22; Zr 0.79 -2.33 2.37; O -0.85 3.35 -0.18"}, "highest_top": {"distance_from_the_lowest_site_Å": 8.6, "film's_bonds_changed_since_then": "none", "neighbours_Å": "O 2.11, O 2.12, O 2.25, Zr 2.84", "guest's_Bader_charge_e": 0.58, "cell's_moment_μB": 1.0, "guest's_Hirshfeld_moment_μB": 0.77, "highest_filled_level": {"over_the_film's_valence_edge_eV": 0.76, "share_on_the_guest": 0.68}, "lowest_empty_level": {"over_the_film's_valence_edge_eV": 2.01, "share_on_the_guest": 0.71}, "film's_strain_energy_eV": 1.16, "atoms_within_3.6_Å_of_the_guest_xyz": "O -1.08 1.66 -0.73; O -0.33 -2.07 0.30; O 2.11 -0.77 0.17; O -0.73 -0.44 -2.55; Si -1.62 0.86 -2.07; Zr 0.02 2.28 1.69; O 1.66 0.86 2.21; Zr 1.52 -2.64 -0.45; Si 2.56 -0.37 1.68; O 1.47 1.84 -2.12; Si -1.79 -2.68 0.69; O -1.79 1.80 2.16; O -2.59 -1.60 1.54; O 0.43 -2.82 -2.13; O 0.65 3.54 0.12; O -3.09 0.28 -1.83"}, "hops": [{"top_eV": 0.76, "neighbours_at_the_top_Å": "O 2.23, O 2.36, O 2.55", "next_site_eV": 0.11, "neighbours_there_Å": "O 2.16, O 2.29, O 2.42", "guest_moves_Å": 4.7, "film's_largest_move_Å": 0.2, "lesser_sites_passed": 3}, {"top_eV": 1.01, "neighbours_at_the_top_Å": "O 2.22, O 2.29, O 2.46", "next_site_eV": 0.03, "neighbours_there_Å": "O 2.17, O 2.19, O 2.50", "guest_moves_Å": 5.1, "film's_largest_move_Å": 0.3, "lesser_sites_passed": 3}, {"top_eV": 1.1, "neighbours_at_the_top_Å": "O 2.07, O 2.23, O 2.31, O 2.46, Zr 2.77", "next_site_eV": 0.85, "neighbours_there_Å": "O 2.12, O 2.14, O 2.27, Zr 2.87", "guest_moves_Å": 4.1, "film's_largest_move_Å": 0.5, "lesser_sites_passed": 2}, {"top_eV": 1.24, "neighbours_at_the_top_Å": "O 2.11, O 2.12, O 2.25, Zr 2.84", "next_site_eV": 0.08, "neighbours_there_Å": "O 2.11, O 2.24, O 2.24, O 2.25", "guest_moves_Å": 2.5, "film's_largest_move_Å": 0.3, "lesser_sites_passed": 1}, {"top_eV": 0.77, "neighbours_at_the_top_Å": "O 2.13, O 2.26, O 2.39, O 2.42, O 2.60", "next_site_eV": 0.53, "neighbours_there_Å": "O 2.11, O 2.13, O 2.17", "guest_moves_Å": 2.9, "film's_largest_move_Å": 0.5, "lesser_sites_passed": 1}, {"top_eV": 1.05, "neighbours_at_the_top_Å": "O 2.13, O 2.53", "next_site_eV": 0.39, "neighbours_there_Å": "O 2.25, O 2.27, O 2.33", "guest_moves_Å": 2.8, "film's_largest_move_Å": 0.5, "lesser_sites_passed": 1}], "film's_bonds_changed_at_the_end": "none", "lasting_change_in_the_film_eV": 0.0}}, "cell 2": {"search": "23 paths that a learned potential proposed, 265 pulls and 8 bands met 86 sites and 40 converged saddles, in 7,999 force calls, of which the last 3,628 gained little or nothing.", "barrier_eV": {"r²SCAN": 1.68, "r²SCAN+rVV10": 1.65, "PBEsol": 1.27, "HSE06": 1.74, "DD-PBE0": 1.79}, "r²SCAN": {"lowest_site": {"film's_bonds_changed": {"broken": {"Zr–O": 1}}, "neighbours_Å": "O 2.27, O 2.29, O 2.38, O 2.40", "guest's_Bader_charge_e": 0.66, "cell's_moment_μB": 1.0, "guest's_Hirshfeld_moment_μB": 0.81, "highest_filled_level": {"over_the_film's_valence_edge_eV": 1.25, "share_on_the_guest": 0.89}, "lowest_empty_level": {"over_the_film's_valence_edge_eV": 2.95, "share_on_the_guest": 0.73}, "film's_strain_energy_eV": 0.62, "atoms_within_3.6_Å_of_the_guest_xyz": "O -0.72 1.44 1.60; O 0.75 -1.57 -1.50; O 1.58 0.05 1.77; O -1.69 0.89 -1.45; Si 1.92 -0.70 -2.24; Si -0.11 2.86 1.09; O -0.22 3.06 -0.48; Zr 0.07 -0.21 3.11; O -0.36 -2.02 2.41; O 1.28 0.61 -2.90; O 2.91 1.73 -0.13; Zr -2.70 -0.62 -2.15"}, "highest_top": {"distance_from_the_lowest_site_Å": 7.7, "film's_bonds_changed_since_then": {"broken": {"Zr–O": 2}, "made": {"Zr–O": 2}}, "neighbours_Å": "O 2.07, O 2.23, O 2.37, O 2.50, Zr 2.68", "guest's_Bader_charge_e": 0.59, "cell's_moment_μB": 1.0, "guest's_Hirshfeld_moment_μB": 0.72, "highest_filled_level": {"over_the_film's_valence_edge_eV": 0.55, "share_on_the_guest": 0.69}, "lowest_empty_level": {"over_the_film's_valence_edge_eV": 1.91, "share_on_the_guest": 0.68}, "film's_strain_energy_eV": 1.05, "atoms_within_3.6_Å_of_the_guest_xyz": "O -1.94 -0.69 -0.13; O 1.92 0.56 -1.00; O -1.34 1.90 -0.43; O 0.65 -1.88 1.51; Zr 0.21 1.60 -2.14; O 1.51 0.52 2.20; O 0.31 -2.65 -0.90; Zr -1.41 -2.38 0.65; O -1.28 0.62 -2.72; Si 1.00 -0.89 2.78; Zr 2.59 1.48 0.83; O 1.14 2.90 0.43; Zr -2.91 0.50 -1.55; Si -1.69 3.07 0.68; O -0.49 -0.75 3.47"}, "hops": [{"top_eV": 1.66, "neighbours_at_the_top_Å": "O 2.12, O 2.25, O 2.26, O 2.45, O 2.64", "next_site_eV": 1.26, "neighbours_there_Å": "O 2.08, O 2.13, O 2.64", "guest_moves_Å": 4.4, "film's_largest_move_Å": 0.6, "lesser_sites_passed": 2}, {"top_eV": 1.46, "neighbours_at_the_top_Å": "O 2.08, O 2.32", "next_site_eV": 0.77, "neighbours_there_Å": "O 2.11, O 2.25, O 2.30, O 2.65", "guest_moves_Å": 1.4, "film's_largest_move_Å": 0.8, "lesser_sites_passed": 1}, {"top_eV": 1.68, "neighbours_at_the_top_Å": "O 2.07, O 2.23, O 2.37, O 2.50, Zr 2.68", "next_site_eV": 0.66, "neighbours_there_Å": "O 2.05, O 2.08, O 2.25", "guest_moves_Å": 4.2, "film's_largest_move_Å": 0.5, "lesser_sites_passed": 3}, {"top_eV": 0.83, "neighbours_at_the_top_Å": "O 2.12, O 2.45, O 2.60, O 2.61", "next_site_eV": 0.51, "neighbours_there_Å": "O 2.10, O 2.33, O 2.47, O 2.63", "guest_moves_Å": 2.2, "film's_largest_move_Å": 0.7, "lesser_sites_passed": 1}], "film's_bonds_changed_at_the_end": {"made": {"Zr–O": 1}}, "lasting_change_in_the_film_eV": 0.0}}}, "run_times": ["further relaxations at one charge, in r²SCAN at the searches' cutoff, in our DFT code, 2 runs (109 atoms): 108 to 109 s each on one H100.", "a stretch of the search for hops, in r²SCAN at the searches' cutoff, in our DFT code, 3 runs (109 atoms): 778 to 1,667 s each on one H100.", "single points in r²SCAN, with the search for lower states, in our DFT code, 7 runs (108 to 109 atoms): 89 to 613 s each on 8 vCPUs (AMD EPYC 9755).", "single points in r²SCAN, then r²SCAN+rVV10, then PBEsol, with the search for lower states, in our DFT code, 6 runs (109 atoms): 176 to 274 s each on 8 vCPUs (AMD EPYC 9755).", "single points in HSE06, then DD-PBE0, with the search for lower states, in our DFT code, 6 runs (109 atoms): 28 to 59 s each on one H100.", "relaxations of the film with the guest taken out, in r²SCAN at the searches' cutoff, in our DFT code, 2 runs (108 atoms): 164 to 192 s each on 4 vCPUs (AMD EPYC 9755).", "searches for saddles and their ends with a learned potential, and not DFT, 2 runs (109 atoms): 336 to 340 s each on one shared H100.", "saddles from proposed paths, in r²SCAN at the searches' cutoff, in our DFT code (109 atoms): 355 s on one H100."]}